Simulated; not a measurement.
{"formula": "Ti3Pd2Cu2As4", "space_group": "Pm", "property": "plasma frequency and Fermi velocity", "method": {"name": "r²SCAN", "program": "The DFT code and BoltzTraP2 26.3.1", "known_error": "In our tests on 28 metals, its plasma frequencies missed the measured ones by 13% in the median and were mostly too high, most of all in the magnets Fe and FeSn, at 1.7 and 2.6 times the measured."}, "notes": ["BoltzTraP2 interpolated the bands from 445 irreducible k-points. The sums over the Fermi surface are at 300 K, without spin–orbit coupling. The plasma frequency is Drude's, unscreened. All electrons are taken to have one mean free path λ, which isn't calculated. Correlations that make electrons heavier are left out.", "These are the figures of the magnetic order that is given, and can change much with that order."], "caution": "The crystal's structure or ground state is in some doubt; see the notes after the results.", "structure": {"cell": {"a": 6.335, "b": 3.766, "c": 7.453, "beta": 91.6}, "sites": [["Ti", "1a", 0, 0, 0], ["Ti", "1a", 0.4965, 0, 0.8608], ["Ti", "1b", 0.0834, 0.5, 0.3474], ["Pd", "1a", 0.3964, 0, 0.247], ["Pd", "1b", 0.6925, 0.5, 0.1118], ["Cu", "1a", 0.908, 0, 0.6168], ["Cu", "1b", 0.1557, 0.5, 0.7244], ["As", "1a", 0.2997, 0, 0.5618], ["As", "1a", 0.801, 0, 0.3114], ["As", "1b", 0.2848, 0.5, 0.0337], ["As", "1b", 0.774, 0.5, 0.7862]], "relaxed_in": "r²SCAN", "starting_structure": "a calculated one from the Open Quantum Materials Database"}, "values": {"plasma_frequency_eV": 1.67, "rms_fermi_velocity_1e5_m_per_s": 1.94, "resistivity_times_mean_free_path_1e-16_ohm_m2": 36.6, "lowest_plasma_frequency_eV": 1.38, "highest_plasma_frequency_eV": 1.98, "resistivity_times_mean_free_path_along_best_axis_1e-16_ohm_m2": 27.0, "resistivity_times_mean_free_path_along_worst_axis_1e-16_ohm_m2": 50.2}, "ground_state": {"method": "r²SCAN", "program": "dft", "energy_above_hull_meV_per_atom": 63, "magnetic_order": "antiferromagnetic", "kind_of_order_is_decided_in_this_method": false}, "notes_on_the_results": {"notes": ["The plasma frequency is 1.98 eV at 8° from c, 1.58 along b and 1.38 at 8° from the normal to the bc plane, with a root mean square of 1.67. On their own k-mesh, these sums have 0.46 states per eV and atom at the Fermi level.", "The resistivity times λ is 27.0 × 10⁻¹⁶ Ω m² at 9° from c, 40.0 along b and 50.2 at 9° from the normal to the bc plane, with a harmonic mean of 36.6.", "The remaining notes are on the crystal's structure and ground state.", "The magnetic order is undecided, since the lowest states are too close to rank with confidence. DFT often gives a metal weak moments that the real one lacks, so this one's may not be real."]}, "run_times": {"this_property": ["r²SCAN single point with band energies, 6 runs (22 atoms, 240 k-points, spin-polarised): from 2.1 min (bands at 72 k-points) to 5.8 min (bands at 222 k-points) on 16 vCPUs, summing to 21 min.", "BoltzTraP2, band interpolation and Boltzmann transport, 3 runs (22 atoms, 16 bands): from 4 s (72 irreducible k-points) to 6 s (445 irreducible k-points) on 4 vCPUs (AMD EPYC), summing to 14 s.", "Together these used 5.6 vCPU-hours."]}}